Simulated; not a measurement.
{"formula": "CsRbAuCl", "space_group": "R3m", "property": "spin–orbit splittings at the band edges", "method": {"name": "r²SCAN with spin–orbit coupling", "program": "dft", "known_error": "In our tests on 11 semiconductors with no atom heavier than tellurium, r²SCAN's split-off energies were typically 5% under the measured ones (in Carrier and Wei, arXiv:cond-mat/0403409), while its gaps are usually too narrow, and its spin splittings have had only one test against measurement (Sakano et al., arXiv:1205.3005)."}, "notes": ["The bands, and so the gap, were made self-consistent with spin–orbit coupling, with no atom moved.", "Coordinates of k are in the reciprocal axes of the conventional cell.", "The remaining notes are on the crystal's structure and ground state.", "In our tests on compounds of Rh, Ir, Pd, Pt or Au with oxygen or a halogen, the gap in r²SCAN+rVV10 was typically 30 to 50% narrower than HSE06's, which may itself be too wide."], "values": {"r²SCAN_gap_without_the_coupling_eV": 3.14, "r²SCAN_gap_with_the_coupling_eV": 3.09, "valence_top_at": "near k = (0.31, 0.36, 0.54)", "conduction_bottom_at": "zone-boundary point k = (0, 0, 1.5)", "valence_spin_splitting_meV": 28, "conduction_spin_splitting_meV": 0, "conduction_spin_splitting_coefficient_α_eV_Å": "under 0.05"}, "structure": {"cell": {"a": 4.799, "c": 24.282}, "sites": [["Cs", "3a", 0, 0, 0], ["Rb", "3a", 0, 0, 0.4914], ["Au", "3a", 0, 0, 0.2424], ["Cl", "3a", 0, 0, 0.7514]], "relaxed_in": "r²SCAN+rVV10", "starting_structure": "a calculated one from the Alexandria database"}, "ground_state": {"method": "r²SCAN+rVV10", "program": "dft", "energy_above_hull_meV_per_atom": 73, "magnetic_order": "none"}, "notes_on_the_results": {"notes": ["Without the coupling, neither edge is a threefold level that lies clear of the other bands, so no split-off energy is given.", "Spins at the valence edge: the band's two branches lie 28 meV apart. The edge is a valley away from the k-points at which time reversal makes them meet, so it has no linear coefficient. Of such points the band comes nearest to the edge at the zone-boundary point k = (0.5, 0, 0.5), 61 meV lower, near which its branches part by 2αk, with α of 0.12 eV Å along [2 1 0], under 0.05 along [0 1 0], and next to nothing at right angles to both.", "Spins at the conduction edge: the band's two branches lie within 1 meV of each other. Near the zone-boundary point k = (0, 0, 1.5) they have no splitting that is linear in k, or one with a coefficient under 0.05 eV Å. The fit gives about 0.007, which is too small to be resolved here."]}, "run_times": {"this_property": ["r²SCAN single point, 2 runs (4 atoms): 8 s (64 k-points) and 10 s (256 k-points) on 4 vCPUs (Intel Xeon).", "r²SCAN single point with band energies, 2 runs (4 atoms, 64 k-points): 7 s (bands at 27 k-points) and 9 s (bands at 49 k-points) on 4 vCPUs (Intel Xeon).", "r²SCAN+SOC single point with band energies (4 atoms, 64 k-points, with a search for the band edges over many further k-points): 10 s on 16 vCPUs (Intel Xeon).", "Together these used 4.9 vCPU-minutes."]}}